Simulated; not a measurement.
{"formula": "HoCo6Ge6", "space_group": "P6/mmm", "property": "electric field gradients and quadrupole couplings", "method": {"name": "r²SCAN", "program": "our DFT code", "known_error": "In our tests on 74 crystals, none a known magnet or with a U, 83 quadrupole couplings lay typically 10% from the measured ones, but small ones can be far off, and in four salts with nearly degenerate d orbitals Fe's Mössbauer splittings were mostly 1.6 to 3 times too large."}, "notes": ["The gradients are for atoms at rest. Vzz is the tensor's principal value of largest size. A coupling is the size of eQVzz/h, for the isotope's tabulated quadrupole moment Q (Stone, IAEA, INDC(NDS)-0833, 2021). A site's number counts its element's sites in the structure's order.", "In our tests on five metals of lanthanides with 4f in the core, each relaxed in both codes, our DFT code's and VASP's gradients at atoms other than the lanthanide and Pt differed by up to a quarter, and small ones and their asymmetries by more.", "Any hyperfine field from the 4f moments of Ho is left out.", "The remaining notes are on the crystal's structure and ground state.", "Ho is calculated as trivalent, with its 4f electrons held in the core, so their moment and levels are left out. Its PAW file is pslibrary's, regenerated with an added f projector that was set by agreement with VASP.", "r²SCAN puts the magnetic metals Cr, Fe and Co too low in energy beside many of their compounds, so one that has been made can seem unstable, most of all where that element is among its competing phases.", "r²SCAN can give a metal moments that are too large, or that the real one lacks, and can choose the wrong order."], "caution": "Some of these results are doubtful; see the notes after them.", "structure": {"cell": {"a": 5.061, "c": 7.773}, "sites": [["Ho", "1a", 0, 0, 0], ["Co", "6i", 0.5, 0, 0.2509], ["Ge", "2c", "1/3", "2/3", 0], ["Ge", "2d", "1/3", "2/3", 0.5], ["Ge", "2e", 0, 0, 0.3451]], "relaxed_in": "r²SCAN", "starting_structure": "a calculated one from the Materials Project"}, "values": {"sites": {"Ho": {"Vzz_1e21_V_per_m2": null}, "Co": {"Vzz_1e21_V_per_m2": -1.96, "asymmetry": 0.29, "Vzz_axis": "at right angles to c", "isotope": "59Co", "quadrupole_coupling_size_MHz": 19.9, "highest_NQR_line_MHz": 4.23}, "Ge1": {"Vzz_1e21_V_per_m2": -9.9, "asymmetry": 0.14, "isotope": "73Ge", "quadrupole_coupling_size_MHz": 46.9, "highest_NQR_line_MHz": 7.81}, "Ge2": {"Vzz_1e21_V_per_m2": -15.0, "asymmetry": 0.08, "isotope": "73Ge", "quadrupole_coupling_size_MHz": 71.2, "highest_NQR_line_MHz": 11.9}, "Ge3": {"Vzz_1e21_V_per_m2": -10.6, "asymmetry": 0.03, "isotope": "73Ge", "quadrupole_coupling_size_MHz": 50.4, "highest_NQR_line_MHz": 8.41}}}, "ground_state": {"method": "r²SCAN", "program": "our DFT code", "energy_above_hull_meV_per_atom": 73, "magnetic_order_without_4f_moments": "antiferromagnetic"}, "notes_on_the_results": {"notes": ["In 10²¹ V/m², Vzz comes out as −6.92 (asymmetry 0.01) at Ho. That isn't given as a value, since the 4f electrons are frozen as a round shell, which leaves out their own gradient.", "By Löwdin's projections, Co's d orbitals hold 7.97 electrons, and dxy + dx²−y² − (dxz + dyz)/2 − dz² is +0.04, with z along the axis of Vzz. These counts move charge from anions to cations, so they compare only between sites with like neighbours, and to about 0.03 electron. A positive imbalance makes Vzz more positive, but uneven p orbitals, which aren't counted, often outweigh it.", "At Ge1, Ge2 and Ge3, a coarser mesh of k-points may change the gradient by up to a quarter, or by 0.04 × 10²¹ V/m² where it is small.", "The gradients are those of the magnetic state, whose order, uneven filling of the orbitals or slight distortion can give a site a gradient or an asymmetry that the structure's symmetry forbids. Where it makes a site's atoms differ, the largest is given. Vzz runs from −1.96 to −1.74 at Co. An NQR line leaves out the hyperfine field of that order, which would split it."]}, "run_times": {"this_property": ["Our DFT code, r²SCAN single point with electric field gradients, 5 runs (13 atoms, spin-polarised): from 2.3 min (600 k-points) to 7.1 min (1,080 k-points) on 16 vCPUs (AMD EPYC), summing to 28 min.", "Our DFT code, r²SCAN single point, 2 runs (13 atoms, 600 k-points, spin-polarised): 2.2 to 4.0 min each on 16 vCPUs (AMD EPYC).", "Together these used 9.0 vCPU-hours."]}}